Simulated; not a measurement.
{"formula": "RhPd2Ag", "space_group": "R-3m", "property": "plasma frequency and Fermi velocity", "method": {"name": "r²SCAN", "program": "The DFT code and BoltzTraP2 26.3.1", "known_error": "In our tests on 28 metals, its plasma frequencies missed the measured ones by 13% in the median and were mostly too high, most of all in the magnets Fe and FeSn, at 1.7 and 2.6 times the measured."}, "notes": ["BoltzTraP2 interpolated the bands from 1064 irreducible k-points. The sums over the Fermi surface are at 300 K, without spin–orbit coupling. The plasma frequency is Drude's, unscreened. All electrons are taken to have one mean free path λ, which isn't calculated. Correlations that make electrons heavier are left out.", "These are the figures of the magnetic order that is given, and can change much with that order.", "The remaining notes are on the crystal's structure and ground state.", "r²SCAN can give a metal moments that are too large, or that the real one lacks, and can choose the wrong order."], "caution": "The crystal's structure or ground state is in some doubt; see the notes after the results.", "structure": {"cell": {"a": 2.777, "c": 27.367}, "sites": [["Rh", "3a", 0, 0, 0], ["Pd", "6c", 0, 0, 0.2526], ["Ag", "3b", 0, 0, 0.5]], "relaxed_in": "r²SCAN", "starting_structure": "a calculated one from the Alexandria database"}, "values": {"plasma_frequency_eV": 6.24, "rms_fermi_velocity_1e5_m_per_s": 4.87, "resistivity_times_mean_free_path_1e-16_ohm_m2": 7.62, "lowest_plasma_frequency_eV": 5.45, "highest_plasma_frequency_eV": 6.6, "resistivity_times_mean_free_path_along_best_axis_1e-16_ohm_m2": 6.57, "resistivity_times_mean_free_path_along_worst_axis_1e-16_ohm_m2": 11.2, "spin_polarisation_of_current_percent": 6}, "ground_state": {"method": "r²SCAN", "program": "dft", "energy_above_hull_meV_per_atom": 78, "magnetic_order": "ferromagnetic"}, "notes_on_the_results": {"notes": ["The plasma frequency is 6.60 eV in the ab plane and 5.45 along c, with a root mean square of 6.24.", "The resistivity times λ is 6.57 × 10⁻¹⁶ Ω m² in the ab plane and 11.2 along c, with a harmonic mean of 7.62.", "The mean plasma frequency is 4.54 eV for the majority spin and 4.28 eV for the minority spin, which add in squares. In these sums the two spins have 0.24 and 0.72 states per eV and atom, with root-mean-square velocities of 7.13 and 3.85 × 10⁵ m/s. With one relaxation time, the current's spin polarisation is 6%, in favour of the majority spin.", "The remaining notes are on the crystal's structure and ground state.", "The ground state leaves out spin–orbit coupling, which is strong on Rh, and can change or remove the moments, and with them the order and any gap."]}, "run_times": {"this_property": ["r²SCAN single point with band energies, 6 runs (4 atoms, 3,456 k-points, spin-polarised): from 8 s (bands at 532 k-points) to 36 s (bands at 320 k-points) on 16 vCPUs, summing to 2.3 min.", "BoltzTraP2, band interpolation and Boltzmann transport, 3 runs (4 atoms, 17 bands): from 50 s (1,064 irreducible k-points) to 58 s (338 irreducible k-points) on 4 vCPUs (AMD EPYC), summing to 2.7 min.", "Together these used 47 vCPU-minutes."]}}